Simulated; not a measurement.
{"formula": "ScZrSi", "space_group": "P-62m", "property": "magnetic ordering temperature, exchange couplings and magnons", "method": {"name": "r²SCAN linear response, with a classical Monte Carlo", "program": "The DFT code and UppASD 6.0.2"}, "notes": ["The spins are turned slightly, with all the electrons free to relax, and the energy is mapped on E = −Σ J e·e over pairs of unit vectors, so a positive J favours parallel spins.", "The response is on a k-mesh of 300 points, with 192 empty bands and a smearing of 0.1 eV.", "The model leaves out anisotropy, which can hold a collinear order against a small gain.", "The Curie–Weiss temperature is much rougher than an ordering temperature, and can have the wrong sign where couplings compete.", "A coupling's neighbours are the number of such pairs that an atom of its first site has, on average."], "caution": "Some of these results are doubtful; see the notes after them.", "structure": {"cell": {"a": 7.342, "c": 3.796}, "sites": [["Sc", "3f", 0.2594, 0, 0], ["Zr", "3g", 0.5945, 0, 0.5], ["Si", "1b", 0, 0, 0.5], ["Si", "2c", "1/3", "2/3", 0]], "relaxed_in": "r²SCAN", "starting_structure": "a calculated one from the Alexandria database"}, "values": {"neel_temperature_K": null, "mean_field_temperature_K": null, "curie_weiss_temperature_K": 482, "model_keeps_the_order": false, "magnon_bandwidth_meV": null, "mean_spins_with_what_they_induce_μB": {"Zr": 1.8}, "chief_couplings": [{"pair": "Zr–Zr", "distance_Å": 3.8, "neighbours": 2, "spins": "opposed", "J_meV": -1.83}, {"pair": "Zr–Zr", "distance_Å": 3.86, "neighbours": 2.67, "spins": "half opposed", "J_meV": 6.05}, {"pair": "Zr–Zr", "distance_Å": 3.86, "neighbours": 1.33, "spins": "opposed", "J_meV": 3.72}, {"pair": "Zr–Zr", "distance_Å": 5.42, "neighbours": 8, "spins": "33% opposed", "J_meV": 5.78}, {"pair": "Zr–Zr", "distance_Å": 6.4, "neighbours": 2.67, "spins": "parallel", "J_meV": 2.09}, {"pair": "Zr–Zr", "distance_Å": 6.4, "neighbours": 1.33, "spins": "opposed", "J_meV": 1.25}, {"pair": "Zr–Zr", "distance_Å": 7.34, "neighbours": 4, "spins": "parallel", "J_meV": 2.66}, {"pair": "Zr–Zr", "distance_Å": 7.34, "neighbours": 0.667, "spins": "parallel", "J_meV": -0.55}, {"pair": "Zr–Zr", "distance_Å": 7.34, "neighbours": 1.33, "spins": "parallel", "J_meV": 0.51}, {"pair": "Zr–Zr", "distance_Å": 7.59, "neighbours": 2, "spins": "parallel", "J_meV": 5.61}, {"pair": "Zr–Zr", "distance_Å": 8.27, "neighbours": 8, "spins": "opposed", "J_meV": 1.53}, {"pair": "Zr–Zr", "distance_Å": 8.27, "neighbours": 2.67, "spins": "opposed", "J_meV": 0.32}, {"pair": "Zr–Zr", "distance_Å": 8.27, "neighbours": 1.33, "spins": "opposed", "J_meV": -0.14}]}, "ground_state": {"method": "r²SCAN", "program": "dft", "energy_above_hull_meV_per_atom": 62, "magnetic_order": "antiferromagnetic"}, "notes_on_the_results": {"notes": ["With all its spins parallel, the crystal lies 15 meV per spin above this order in r²SCAN, which is far more than in the model. So its spins don't follow the model, and none of these values can be relied on.", "In this calculation it is a metal.", "All of one atom's couplings add up to: Zr +30.7 meV. In such a sum each counts as positive where it favours this order. The model fades them out between 7 and 14 Å, and each sum is of the faded ones, though the chief couplings are given whole. Pairs that the crystal's symmetry relates have different couplings in this order, which no Heisenberg model on a rigid lattice would give. The couplings are therefore averaged, and then add up to: Zr +22.4 meV. In the model, parallel spins lie 51 meV per spin below this order, with the structure held.", "Cooled in UppASD, the model ends in another collinear order, 51 meV per spin below this order. That gain is 82.0% of the cooled state's energy. In that state the Zr–Zr pairs at 3.86 Å that are opposed in this order have a mean cosine of +1.00, and the Zr–Zr pairs at 5.42 Å that are opposed in this order have a mean cosine of +1.00. That is for the averaged couplings. With those that were calculated, a small turn lowers this order's energy markedly, so a canted state or another order may lie lower.", "In a classical Monte Carlo (UppASD) the cooled state orders at 436 K, against 482 K in mean field. Since that state isn't the collinear order that was calculated, neither of its temperatures is given as a value. Couplings from small turns may not hold so far from the calculated order, so they suggest only that turning some spins would lower it.", "The remaining notes are on the crystal's structure and ground state.", "DFT often gives a metal weak moments that the real one lacks, so this one's may not be real."]}, "run_times": {"this_property": ["r²SCAN single point (18 atoms, 48 k-points, spin-polarised, light settings): 23 s on 4 vCPUs (AMD EPYC).", "r²SCAN single point with exchange couplings (18 atoms, 300 k-points, spin-polarised): 66 min on 16 vCPUs (AMD EPYC).", "UppASD, classical Heisenberg Monte Carlo temperature scan with the model's ground state (6 spins and 582 couplings per cell, supercells of some thousands of spins): 1.8 min on 16 vCPUs (Intel Xeon).", "Together these used 18 vCPU-hours."]}}